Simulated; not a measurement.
{"formula": "ZnTiO3", "space_group": "R-3", "property": "core-level binding energy in X-ray photoemission", "of": {"line": "Ti 2p3/2"}, "method": {"name": "HSE06 without the valence electrons' spin–orbit coupling, with a core electron taken out of one atom in a supercell of 80 atoms, and the valence electrons relaxed (ΔSCF)", "program": "dft", "known_error": "In our tests without moments, this calculation in HSE06 missed 25 measured lines of B to Ti by 0.45 eV on average, mostly on the low side."}, "notes": ["The hole leaves the supercell charged. The DFT code adds 0.42 eV for its periodic images, with the electrons' permittivity of 4.6 to 5.7 that it gives in r²SCAN.", "Counted from the valence band's top, an energy tells as much of that top as of the atom's charge, and a spectrum that is counted from the Fermi level would lie higher.", "The energies are the calculation's own, with no measured line to set their scale. In the supercell, the DFT code's search for a lower state of the electrons was off. Satellites, vibrations and surfaces are left out.", "The remaining notes are on the crystal's structure and ground state.", "In a wide-gap oxide of Ti, V, Nb, Ta, Mo or W, the gap in r²SCAN is typically 0 to 15% below the measured edge of absorption, by our tests."], "caution": "The crystal's structure or ground state is in some doubt; see the notes after the results.", "structure": {"cell": {"a": 5.071, "c": 13.874}, "sites": [["Zn", "6c", 0, 0, 0.1395], ["Ti", "6c", 0, 0, 0.3542], ["O", "18f", 0.0163, 0.3702, 0.9209]], "relaxed_in": "r²SCAN", "starting_structure": "a calculated one from the Materials Project"}, "values": {"binding_energy_from_the_valence_band_top_eV": 454.92, "counted_from": "the valence band's top"}, "ground_state": {"method": "r²SCAN", "program": "dft", "energy_above_hull_meV_per_atom": 9, "magnetic_order": "none"}, "notes_on_the_results": {"notes": ["The same calculation in plain r²SCAN gives 457.77 eV. Part of that difference is the core's own, and alike in all of the element's crystals.", "The energies include +0.07 eV, by which a finer search of the k-points moves their zero in the ground state's own functional.", "The remaining notes are on the crystal's structure and ground state.", "Only estimates put some other structures of this formula higher, so one may still be lower. They rest partly on a stored DFT result in the DFT code's r²SCAN, and partly on structures that a learned potential relaxed, and DFT didn't."]}, "run_times": {"this_property": ["HSE06 single point (10 atoms, 72 k-points): 9 s on 16 vCPUs (AMD EPYC).", "r²SCAN DFPT permittivity and Born charges with their ground state (10 atoms, 98 k-points, 98-point k-mesh for the density and further k-points of its own for the field's response): 6 s on 16 vCPUs (AMD EPYC).", "pydefect, image-charge correction: 1 s on 4 vCPUs (AMD EPYC).", "HSE06 ΔSCF core-level binding energy from a ground state and a spin-polarised core-hole run (80 atoms, 9 k-points): 40 min on 16 vCPUs (AMD EPYC).", "r²SCAN single point (10 atoms, 72 k-points): 5 s on 4 vCPUs (AMD EPYC).", "r²SCAN ΔSCF core-level binding energy from a ground state and a spin-polarised core-hole run (80 atoms, 9 k-points): 98 s on 16 vCPUs (AMD EPYC).", "Together these used 11 vCPU-hours."]}}